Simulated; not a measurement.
{"film": "amorphous In–Zn oxide (In:Zn = 1:5)", "defect": "one added H", "method": "Plane-wave PAW DFT in VASP 6.6.1, with the potentials In_d, Ga_d_GW, Zn, O and H, at 450 eV, in a periodic amorphous cell of about 72 metal atoms, made self-consistent at the one k-point (¼, ¼, ¼). Each run begins with a rough one in PBEsol, which in a charged cell gives a BRMIX warning, as it starts from neutral atoms. Every run is a single point at a structure that r²SCAN relaxed in our DFT code, in a cell that a learned potential had quenched. A defect's structure is a minimum from a search about one site. It needn't be the lowest there, nor its charge the stable one. The cell has one defect for about 100 O, and a uniform background cancels any charge. Its O are matched to the perfect film's by the least movement, which also names any vacant site, and a distance from the defect is from the nearest of that site and its H. r²SCAN and LAK are meta-GGAs, and HSE06 is a screened hybrid. A quadrupole coupling, as NMR sees it, is C_Q = eQV_zz/h, where V_zz is the largest principal value in size of the electric field gradient at the nucleus, with the atoms at rest and no spin. η is that tensor's asymmetry, from 0 to 1, and near 1 the sign of C_Q means little. Q is 2.85783 for ²H, −25.58 for ¹⁷O, 772 for ¹¹⁵In, 107 for ⁷¹Ga and 122 for ⁶⁷Zn, in mb (Pyykkö, Mol. Phys. 116, 1328, 2018), the last good to 8%. The cores are frozen, so their polarisation is left out. The atoms described are any H, any hydroxyl's O, the nearest metal to any H on metal and, where electrons are trapped, the nearby metal or pair of metals whose spheres gain most s electrons in r²SCAN. Beside an H, those must also match the metals that hold the electrons in our DFT code. If that leaves no O or no metal, the most changed one is added, which is that within 4 Å whose 1s level the defect moves most, up or down. In, Ga and Zn count as bonded to O within 2.65, 2.35 and 2.5 Å, and to H within 2.45, 2.2 and 2.25, and H to O within 1.3.", "film's_making": "The film is modelled by 6 cubic, periodic and stoichiometric cells of 150 atoms, with no surface and no hydrogen of their own. A learned potential cooled each from a melt, at 30 K/ps from 1,900 to 700 K, at no pressure. Most compositions were cooled more slowly, but those like this one then tend to crystallise. 2 more of this film's cells were dropped for beginning to crystallise. r²SCAN relaxed the cells to zero pressure, though a cube keeps a shear stress of about 1 GPa, and aged them: it put a vacancy (neutral, and +2) or a proton at each O, or a hydride beside each metal atom, relaxed, undid that and relaxed again, and kept any form that was over 0.04 eV lower with no O–O or metal–metal bond. A wider search can still find lower ones. A sputtered or ALD film isn't made so, and its structure may differ.", "known_errors": "Against PySCF's r²SCAN with all electrons in 11 small molecules, the gradients at In, Ga and Zn were on average 10 to 12% too small with the usual potentials, and 2 to 4% with semicore ones, which free the next s and p shells. With either they were about 4% too small at O, and 3% too large at H. In four cells of amorphous InGaZnO₄, semicore potentials raised In's by 10%, Ga's by 9% and Zn's by 4%. No value here is corrected for that. In five defects' cells with the usual potentials, a cutoff of 600 eV or four k-points moved an element's in r²SCAN by under 1% on average. No larger cell was tried, and no second code has repeated a film.", "lab_check": "Against seven measured couplings of Zn, Ga and O in crystalline oxides and hydroxides, r²SCAN's median miss was 20%, which misses our bar of 15%, LAK's 20% and HSE06's 18%. r²SCAN's were 20 to 26% too small at three Ga, 43% at the one Zn, and up to 17% too large at three O. With semicore potentials, which we tried afterwards, its median miss was 18%. We found none at In or H, or in a film.", "series": "Quadrupole couplings: added H atoms in amorphous In–Zn oxide (In:Zn = 1:5)", "cell": {"name": "cell 1, site 131", "atoms_with_no_defect": "In12 Zn60 O78", "side_Å": 12.31, "film's_density_g/cm³": 5.92}, "charge": "−1", "hydrogen_is": "H on metal", "atoms_within_4_Å_of_the_defect_or_described_below,_by_their_numbers_in_this_cell,_xyz_in_Å": "H 150: 0.00 0.00 0.00; Zn 68: 0.88 1.06 -1.03; Zn 58: 0.00 -1.55 1.12; Zn 35: -0.89 -1.21 -1.71; O 131: 0.85 -0.20 2.32; O 119: 0.87 -0.28 -2.42; Zn 47: 1.99 1.00 1.37; O 128: -0.55 -2.69 -0.44; O 85: -2.34 0.16 -1.68; O 113: -0.34 2.45 -1.66; Zn 32: -0.61 0.84 2.96; O 84: 2.25 2.18 -0.10; O 83: -0.65 2.47 1.91; Zn 61: -0.90 3.06 0.08; O 130: -1.85 -2.06 2.04; Zn 31: -3.27 1.14 -0.32; O 76: 1.56 -2.72 1.63; Zn 45: -1.43 1.49 -2.91; O 82: 3.57 -0.29 1.44; Zn 52: 2.28 -1.57 -2.70", "about_this_form": ["This form came from a search for H on metal, which usually isn't the lowest at this charge: in r²SCAN a hydroxyl beside a metal–metal bond is often lower."], "nuclei": [{"nucleus": "²H of atom 150", "is": "an H on metal", "neighbours_(and_how_many_O_each_metal_has)": "Zn at 1.72 Å (3 O), Zn at 1.91 Å (4 O); nearest O at 2.48 and 2.59 Å", "C_Q_MHz": {"r²SCAN": 0.048, "LAK": 0.05, "HSE06": 0.051}, "η": {"r²SCAN": 0.11, "LAK": 0.12, "HSE06": 0.1}}, {"nucleus": "¹⁷O of atom 84", "is": "the most changed O within 4 Å", "neighbours_(and_how_many_O_each_metal_has)": "Zn at 1.90 Å (4 O), Zn at 2.00 Å (4 O), Zn at 2.00 Å (3 O), In at 2.37 Å (6 O)", "from_the_defect_Å": 3.14, "in_the_perfect_film": "Zn at 1.88 Å (4 O), Zn at 1.99 Å (4 O), Zn at 2.21 Å (5 O), In at 2.22 Å (6 O)", "moved_from_there_Å": 0.19, "in_the_perfect_film_in_r²SCAN": {"C_Q_MHz": 5.26, "η": 0.17}, "C_Q_MHz": {"r²SCAN": 5.5, "LAK": 5.13, "HSE06": 5.74}, "η": {"r²SCAN": 0.24, "LAK": 0.25, "HSE06": 0.24}}, {"nucleus": "⁶⁷Zn of atom 68", "is": "the nearest metal to an H on metal", "neighbours": "O at 1.93, 1.96 and 2.00 Å; H at 1.72 Å; nearest metal Zn at 2.65 Å", "from_the_defect_Å": 1.72, "in_the_perfect_film": "O at 1.95, 1.99, 2.00 and 2.10 Å; nearest metal Zn at 2.74 Å", "moved_from_there_Å": 1.04, "in_the_perfect_film_in_r²SCAN": {"C_Q_MHz": 29.3, "η": 0.39}, "C_Q_MHz": {"r²SCAN": -15.1, "LAK": -15.2, "HSE06": -15.6}, "η": {"r²SCAN": 0.91, "LAK": 0.9, "HSE06": 0.87}}], "other_atoms_within_4_Å": {"columns": "the atom (and its neighbours), its distance from the defect in Å, C_Q in MHz in the perfect film in r²SCAN, the same here in r²SCAN, LAK and HSE06, and η here in r²SCAN", "rows": ["Zn 58 (4 O and 1 H, was 4 O) 1.91 26.4 -21.1 -21.5 -21.9 0.73", "Zn 35 (4 O) 2.28 8.2 12.3 12.6 12.8 0.30", "O 131 (InZn3) 2.48 -2.03 2.59 2.53 2.65 0.77", "O 119 (Zn4) 2.59 1.54 -1.30 -1.11 -1.44 0.67", "Zn 47 (4 O) 2.61 -29.0 -25.1 -25.5 -26.6 0.37", "O 128 (Zn4) 2.79 2.79 2.68 2.46 2.81 0.20", "O 85 (InZn3) 2.88 -2.63 -2.82 -2.65 -2.92 0.80", "O 113 (Zn4) 2.98 1.62 2.60 2.44 2.72 0.65", "Zn 32 (4 O) 3.13 27.9 27.5 28.0 27.8 0.23", "O 83 (Zn4) 3.19 -1.99 -2.01 -1.91 -2.05 0.55", "Zn 61 (4 O) 3.19 -21.0 -17.1 -17.4 -18.0 0.26", "O 130 (Zn4) 3.44 -2.36 -2.02 -1.85 -2.14 0.10", "Zn 31 (4 O) 3.48 30.3 34.4 35.1 34.9 0.16", "O 76 (InZn3) 3.53 -2.26 -1.96 -1.84 -2.12 0.74", "Zn 45 (4 O) 3.57 25.0 24.2 24.5 24.5 0.56", "O 82 (InZn3) 3.86 -1.95 -2.15 -2.10 -2.13 0.71", "Zn 52 (4 O) 3.86 26.6 29.1 29.7 29.8 0.18"]}, "run_times": ["r²SCAN ground state, with core levels and field gradients, in VASP, 2 runs (150 to 151 atoms): 479 to 524 s each on 16 vCPUs (AMD EPYC).", "LAK ground state, with core levels and field gradients, in VASP (151 atoms): 429 s on 16 vCPUs (Intel Xeon).", "HSE06 ground state, with core levels and field gradients, in VASP (151 atoms): 2,329 s on 16 vCPUs (AMD EPYC)."]}